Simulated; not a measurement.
{"formula": "LaV(PO4)2", "space_group": "C2", "property": "spontaneous polarisation and its reversal", "method": {"name": "r²SCAN+U (U = 1 eV on V), by the Berry phase along a path from a relaxed non-polar structure, at 0 K", "program": "The DFT code, with our own scripts for that structure, the path, the branch and the barrier", "known_error": "In our tests on 22 ferroelectric phases, the polarisation at 0 K was typically 28% from the one measured at finite temperature and usually too high, by half or more in all five with barriers under 5 meV per atom. At worst it was 6.6 times the measured one in SrBi₂Ta₂O₉ and 3.5 times in Sn₂P₂S₆, or 1.9 and 2.3 times other published values, which we took up only after seeing those misses. No measurement tests the barrier or the field."}, "notes": ["The polarisation is the change from the reference, a non-polar structure halfway to the reversed crystal, on the one branch that the Berry phase follows over 6 points of a path from there to the crystal, which are interpolated and not relaxed. It is the charge that this route carries, and one that moves other atoms, or turns whole molecules, can give another size or the opposite sign.", "The shifts of the crystal's sites run from the reference to the crystal, and are measured from the mean of the O atoms.", "The reference is the top of the path. Another route could be easier.", "References were sought only in the cell of the crystal's magnetic order. An antipolar order that needs a larger cell wasn't tried, and could lie far lower, even below the crystal.", "The remaining notes are on the crystal's structure and ground state.", "In our tests on oxides, the gap in r²SCAN with a U missed measured ones by 0.5 eV on average, and was about as often too wide as too narrow.", "r²SCAN+U can choose the wrong magnetic order, or give one to a crystal that really has none."], "caution": "Some of these results are doubtful; see the notes after them.", "values": {"spontaneous_polarisation_μC_per_cm2": 12.1, "switching_barrier_upper_bound_meV_per_atom": 1.8, "polar_well_depth_upper_bound_meV_per_atom": null, "ideal_switching_field_upper_bound_MV_per_cm": null, "its_components_along_the_axes_μC_per_cm2": {"b": 12.1}, "quanta_between_branches_μC_per_cm2": {"b": 55.5}, "shifts_along_the_polarisation_Å": {"La": 0.23, "V": 0.04, "P": 0.02, "O1": 0.1, "O2": 0.09, "O3": -0.16, "O4": -0.02}, "reference_band_gap_eV": 1.71, "reference_energy_above_the_crystal_meV_per_atom": null, "reference_structure": {"space_group": "C2/m", "cell": {"a": 7.942, "b": 5.239, "c": 7.282, "beta": 94.22}, "sites": [["La", "2a", 0, 0, 0], ["V", "2c", 0, 0, 0.5], ["P", "4i", 0.3694, 0, 0.7215], ["O", "4i", 0.2392, 0, 0.5591], ["O", "4i", 0.3011, 0, 0.914], ["O", "8j", 0.0206, 0.2566, 0.2888]]}}, "structure": {"cell": {"a": 7.942, "b": 5.236, "c": 7.281, "beta": 93.92}, "sites": [["La", "2a", 0, 0, 0], ["V", "2b", 0, 0.9639, 0.5], ["P", "4c", 0.1313, 0.4598, 0.2787], ["O", "4c", 0.0088, 0.2313, 0.2969], ["O", "4c", 0.0345, 0.7161, 0.2805], ["O", "4c", 0.1997, 0.4249, 0.087], ["O", "4c", 0.2385, 0.9528, 0.5599]], "relaxed_in": "r²SCAN+U (U = 1 eV on V)", "starting_structure": "a calculated one from the Alexandria database"}, "ground_state": {"method": "r²SCAN+U", "program": "dft", "energy_above_hull_meV_per_atom": 22, "magnetic_order": "antiferromagnetic"}, "notes_on_the_results": {"notes": ["Relaxed with its symmetry held, the reference came out 1.8 meV per atom above the crystal. It is given with its own axes, origin and order of sites.", "The ideal field, which is too unsure to be given as a value, came out as 3.0 MV/cm, from the path's steepest slope of the energy against the polarisation, with the whole crystal turning over at once. Real crystals switch at far lower fields, by moving the walls between domains, if they don't break down first.", "The path has a gap at every point that was calculated.", "With a U this crystal's electrons have several states, which weren't searched again in the reference. That could therefore lie lower, so its energy, the well's depth and the field aren't given as values. Where a reference slides back into the crystal, it is relaxed again from a symmetric filling of the orbitals, which can leave it tens of meV per atom too high."]}, "run_times": {"this_property": ["r²SCAN+U relaxation (24 atoms, 45 k-points, spin-polarised, 6 steps): 20 s on 16 vCPUs (AMD EPYC).", "r²SCAN+U single point (24 atoms, 160 k-points, spin-polarised): 40 s on 16 vCPUs (AMD EPYC).", "r²SCAN+U single point with band energies, 2 runs (24 atoms, 160 k-points, spin-polarised): 39 s (bands at 44 k-points) and 59 s (bands at 146 k-points) on 16 vCPUs (AMD EPYC).", "r²SCAN+U single point with Berry-phase polarisation, 6 runs (24 atoms, 54 k-points, spin-polarised): 17 to 28 s each on 16 vCPUs (AMD EPYC), summing to 2.4 min.", "Together these used 81 vCPU-minutes."]}}